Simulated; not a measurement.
{"material": "amorphous Ta₅₀Nb₃₂W₁₈ oxide", "family": "optical oxide films and glasses", "design": {"base": "Ta", "second": "Nb", "second_percent": 32, "third": "W", "third_percent": 18, "fourth": null, "fourth_percent": 0}, "nominal_atomic_percent": {"Nb": 8.91, "O": 72.14, "Ta": 13.93, "W": 5.01}, "method": "One cell of this glass, which learned potentials quenched from the melt and DFT then relaxed. One cell's values scatter about the glass's. Springs kept the hot anions from pairing. So fast a quench leaves more disorder than a real glass has, and the composition may really crystallise or unmix. VASP then calculated the cells in r²SCAN+rVV10 at one k-point, without spin. A cell counts as relaxed if no force is over 0.15 eV/Å. A learned potential proposes how the ions follow a strain or a field, and directions in which it slides are pinned. That can leave one cell's modulus a fifth too high. The moduli are Voigt's averages, an upper bound. Neighbours are counted within 1.32 times the cation's usual distance to its three nearest anions, and their means are over the cations. The mean bond length averages each kind of bond's median. The formation energy is from the elements' crystals and molecules, whose runs had their own cutoff and k-meshes, with no correction. The electrons' responses are plain r²SCAN's. The spectrum is of independent electrons on a finer mesh, with the empty bands raised by HSE06's shift. Tauc's line is fitted where α is 30,000 to 200,000 per cm, and no gap is given where it ends well below the cells' lowest transitions. The index is at 633 nm, from ε∞ in a finite field, with that spectrum's dispersion.", "check_against_measurements": {"summary": "Against measurements on dense films and bulk glasses of oxides and oxynitrides, this method's mean error, and its root-mean-square error in a change, were: density 1% low and 5% (45 cases); Young's modulus 18% low and 21% (29 cases); index 1% high and 3% (34 cases); dielectric constant κ 3% low and 37% (76 cases); Tauc gap 13% low and 23% (31 cases, and 1 with no value). Over amorphous materials of all sorts, they were 1% high and 2% for 50 bond lengths, and 1% high and 13% for 53 coordination numbers. No formation energy or thermal conductivity was compared.", "properties": {"density": {"bar": "met", "least_change_taken_as_resolved": "12%"}, "Young's modulus": {"bar": "missed, with an error in a change of 21% (23% among films), against a bar of 11% and 64% for predicting no change", "least_change_taken_as_resolved": "26%"}, "refractive index": {"bar": "missed, with an error in a change of 4.1% among films, against a bar of 3.5% and 19% for predicting no change", "least_change_taken_as_resolved": "7%"}, "dielectric constant κ": {"bar": "missed, with an error in a change of 37% (45% among films), against a bar of 15% and 90% for predicting no change", "least_change_taken_as_resolved": "57%"}, "Tauc gap": {"bar": "missed, with an error in a change of 23%, against a bar of 9% and 39% for predicting no change", "least_change_taken_as_resolved": "26%"}, "mean bond length": {"bar": "missed, with an error in a change of 2.7% among films, against a bar of 2% and 22% for predicting no change", "least_change_taken_as_resolved": "4%"}, "mean coordination number": {"bar": "missed, with an error in a change of 13% (15% among films), against a bar of 10% and 69% for predicting no change", "least_change_taken_as_resolved": "17%"}}}, "atoms_in_the_cell": {"Nb": 8, "O": 70, "Ta": 14, "W": 5}, "density_g_per_cm3": 5.868, "youngs_modulus_gpa": 74.02, "mean_coordination": 5.333, "mean_bond_length_angstrom": 1.915, "formation_energy_ev_per_atom": -2.813, "static_dielectric_constant": 20.372, "refractive_index": 2.079, "tauc_gap_ev": 4.045, "bulk_modulus_gpa": 50.441, "shear_modulus_gpa": 29.48, "electronic_dielectric_constant": 4.105, "hse06_gap_between_levels_at_gamma_ev": 4.144, "failures": [], "structure_from_the_learned_potential": {"cubic_cell_side_angstrom": 11.511, "positions_angstrom": {"Nb": [[1.574, 2.625, 11.282], [5.408, 10.784, 10.177], [7.512, 2.133, 0.56], [7.404, 8.175, 6.105], [1.1, 6.725, 6.793], [0.195, 2.135, 4.151], [8.605, 10.888, 10.682], [0.385, 9.447, 9.324]], "O": [[11.247, 6.962, 5.59], [2.683, 2.731, 9.804], [3.496, 0.56, 1.543], [1.711, 6.043, 0.356], [2.267, 5.288, 6.257], [2.471, 10.595, 4.163], [5.177, 3.175, 8.802], [1.927, 10.155, 10.083], [6.742, 0.937, 5.739], [4.354, 7.014, 4.979], [4.4, 9.98, 0.049], [5.307, 0.352, 8.267], [0.153, 5.261, 7.727], [1.35, 0.836, 0.091], [4.206, 6.185, 2.023], [0.018, 3.275, 10.476], [3.848, 0.45, 10.149], [8.77, 8.382, 2.998], [6.292, 1.79, 1.95], [6.568, 0.282, 11.234], [2.802, 7.411, 7.735], [6.955, 3.258, 10.78], [0.047, 9.056, 3.656], [4.84, 4.399, 5.593], [8.6, 3.289, 1.542], [7.529, 6.324, 5.794], [6.55, 2.942, 4.212], [6.416, 8.373, 4.471], [10.723, 5.74, 10.081], [8.272, 5.925, 1.675], [1.933, 9.719, 1.58], [7.383, 10.607, 9.256], [2.252, 3.645, 1.153], [10.671, 3.334, 3.216], [5.553, 8.81, 9.591], [3.198, 2.354, 7.034], [4.097, 9.657, 6.362], [10.233, 6.216, 3.414], [5.179, 0.024, 3.665], [0.373, 8.22, 7.934], [8.288, 9.729, 0.538], [2.616, 4.492, 3.693], [10.801, 5.065, 1.247], [7.516, 1.847, 8.457], [3.613, 2.114, 4.394], [10.874, 2.442, 7.942], [6.886, 9.934, 6.742], [0.362, 8.153, 10.631], [7.118, 3.972, 6.865], [8.935, 4.241, 8.904], [8.042, 7.835, 8.132], [10.86, 0.821, 5.279], [3.891, 8.572, 3.054], [1.398, 1.309, 3.063], [5.64, 7.559, 7.302], [9.019, 1.073, 11.374], [0.382, 11.091, 7.932], [2.084, 8.086, 5.349], [7.581, 7.45, 10.831], [10.117, 7.647, 0.867], [1.669, 6.996, 2.811], [9.074, 0.05, 7.374], [8.151, 0.518, 3.433], [6.399, 5.653, 9.141], [1.138, 2.99, 5.406], [8.455, 4.481, 4.066], [9.156, 8.67, 5.626], [6.118, 5.796, 3.628], [10.207, 10.283, 9.933], [6.352, 7.958, 1.842]], "Ta": [[10.768, 4.176, 8.936], [8.287, 7.861, 1.256], [7.091, 0.166, 7.375], [10.211, 7.917, 4.213], [3.093, 3.764, 5.42], [11.426, 6.503, 0.075], [10.742, 0.748, 7.157], [7.095, 3.644, 8.702], [1.994, 8.787, 3.559], [6.733, 4.666, 5.098], [3.961, 1.861, 8.625], [3.279, 0.58, 3.393], [2.664, 10.788, 0.291], [2.534, 5.483, 2.072]], "W": [[6.608, 1.179, 3.776], [5.324, 7.415, 3.224], [4.013, 7.957, 6.493], [6.728, 7.421, 9.251], [9.419, 4.739, 2.53]]}}, "structure_relaxed_by_dft": {"cubic_cell_side_angstrom": 11.458, "positions_angstrom": {"Nb": [[1.525, 2.613, 11.251], [5.375, 10.742, 10.14], [7.445, 2.144, 0.576], [7.377, 8.147, 6.088], [1.084, 6.665, 6.785], [0.191, 2.096, 4.099], [8.582, 10.87, 10.636], [0.401, 9.427, 9.261]], "O": [[11.2, 6.915, 5.57], [2.578, 2.701, 9.733], [3.515, 0.569, 1.512], [1.765, 5.965, 0.272], [2.293, 5.249, 6.239], [2.467, 10.534, 4.195], [5.098, 3.158, 8.774], [1.965, 10.113, 9.999], [6.692, 0.92, 5.709], [4.352, 6.942, 4.931], [4.38, 9.915, 0.063], [5.245, 0.343, 8.243], [0.167, 5.199, 7.699], [1.317, 0.818, 0.1], [4.202, 6.16, 2.008], [11.399, 3.264, 10.49], [3.811, 0.469, 10.148], [8.728, 8.366, 2.995], [6.216, 1.779, 1.957], [6.521, 0.32, 11.187], [2.791, 7.368, 7.732], [6.873, 3.275, 10.75], [0.039, 9.055, 3.681], [4.856, 4.359, 5.529], [8.538, 3.308, 1.544], [7.564, 6.31, 5.727], [6.596, 2.913, 4.175], [6.397, 8.339, 4.457], [10.699, 5.757, 10.023], [8.238, 5.913, 1.688], [1.91, 9.69, 1.597], [7.343, 10.558, 9.228], [2.268, 3.596, 1.161], [10.67, 3.32, 3.133], [5.491, 8.793, 9.509], [3.176, 2.345, 6.964], [4.074, 9.609, 6.352], [10.196, 6.211, 3.404], [5.172, 11.399, 3.634], [0.354, 8.155, 7.905], [8.235, 9.716, 0.537], [2.602, 4.489, 3.671], [10.794, 5.078, 1.247], [7.44, 1.84, 8.452], [3.649, 2.097, 4.327], [10.817, 2.424, 7.925], [6.822, 9.882, 6.741], [0.412, 8.171, 10.611], [7.085, 3.982, 6.857], [8.858, 4.233, 8.922], [8.018, 7.776, 8.111], [10.77, 0.819, 5.234], [3.869, 8.536, 3.046], [1.408, 1.26, 3.038], [5.618, 7.493, 7.257], [8.965, 1.114, 11.335], [0.414, 11.022, 7.858], [2.105, 7.996, 5.322], [7.511, 7.431, 10.785], [10.066, 7.633, 0.828], [1.625, 6.987, 2.718], [9.021, 0.057, 7.361], [8.122, 0.47, 3.39], [6.31, 5.618, 9.11], [1.143, 2.948, 5.346], [8.498, 4.443, 4.092], [9.129, 8.692, 5.647], [6.149, 5.767, 3.592], [10.185, 10.261, 9.885], [6.318, 7.949, 1.825]], "Ta": [[10.69, 4.144, 8.923], [8.245, 7.833, 1.248], [7.048, 0.173, 7.364], [10.149, 7.911, 4.227], [3.105, 3.739, 5.387], [11.428, 6.509, 0.06], [10.697, 0.741, 7.114], [7.013, 3.649, 8.699], [1.977, 8.765, 3.536], [6.763, 4.631, 5.06], [3.891, 1.836, 8.583], [3.294, 0.548, 3.365], [2.649, 10.746, 0.284], [2.525, 5.455, 2.038]], "W": [[6.579, 1.134, 3.756], [5.302, 7.37, 3.21], [3.969, 7.901, 6.449], [6.666, 7.391, 9.197], [9.417, 4.726, 2.521]]}}, "run_times": ["melt and quench on the learned potential PET-MAD-S 1.6 (with VASP's single points, to correct its pressure), 6 runs (97 to 104 atoms): 4,935 to 12,919 s each on 4 vCPUs (AMD EPYC, Intel Xeon).", "r²SCAN+rVV10 relaxation in VASP, 6 runs (97 to 104 atoms): 824 to 3,313 s each on 16 vCPUs (AMD EPYC).", "r²SCAN response to a field in VASP, 4 runs (97 to 104 atoms): 3,307 to 8,334 s each on 16 vCPUs (AMD EPYC, Intel Xeon).", "r²SCAN+rVV10 force constants in VASP, 4 runs (97 to 104 atoms): 633 to 1,012 s each on 16 vCPUs (AMD EPYC, Intel Xeon).", "r²SCAN+rVV10 elastic constants in VASP, 6 runs (97 to 104 atoms): 956 to 3,112 s each on 16 vCPUs (AMD EPYC, Intel Xeon).", "HSE06 levels in VASP, 4 runs (97 to 104 atoms): 291 to 607 s each on 16 vCPUs (AMD EPYC, Intel Xeon).", "r²SCAN optical spectrum in VASP, 4 runs (97 to 104 atoms): 896 to 1,514 s each on 16 vCPUs (AMD EPYC).", "r²SCAN response to a field in VASP (again, by damped steps, as the Born charges had missed their sum rule), 2 runs (97 to 104 atoms): 7,542 to 10,112 s each on 16 vCPUs (AMD EPYC)."]}